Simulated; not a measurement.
{"formula": "Sc2VO4(AsO4)", "space_group": "I-4m2", "property": "dielectric response", "method": {"name": "r²SCAN perturbation theory, at 0 K", "program": "dft", "known_error": "In our tests against measurements, in r²SCAN, electronic permittivities under 5, in transition metals' compounds, were typically 10% off (4 crystals), and static ones under 20 were 4% off (85, mostly measured at room temperature)."}, "notes": ["The indices and the reflectance, at normal incidence, hold well below the gap and above the vibrations, and the polarisability is by Clausius and Mossotti's relation. A single permittivity is a mean over directions, and the single index and the reflectance follow from the mean electronic permittivity. The principal indices are listed lowest first, and the birefringence is their spread.", "Tensors have x along a and y in the plane of a and b, and a Born tensor is that of the atom at its site's listed position, with a row for each direction of the field. An element's sites are numbered in the structure's order.", "The listed frequencies are harmonic, at Γ and transverse, with each degenerate set given once. Stability away from Γ wasn't calculated.", "The static permittivity is for a cell that keeps its shape, so it leaves out any part from a piezoelectric strain.", "The remaining notes are on the crystal's structure and ground state.", "In our tests on thirteen oxides of pentavalent V, the gap in r²SCAN was from 13% narrower than the measured one to 30% wider, and more often wider."], "caution": "Some of these results are doubtful; see the notes after them.", "values": {"static_permittivity": 14.8, "electronic_permittivity": 4.24, "ionic_permittivity": 10.6, "refractive_index": 2.06, "principal_refractive_indices": [1.996, 1.996, 2.179], "birefringence": 0.183, "reflectance_below_the_gap": 0.12, "electronic_polarisability_Å3_per_formula_unit": 17.3, "static_permittivity_tensor": [[12.1, 0, 0], [0, 12.1, 0], [0, 0, 20.3]], "electronic_permittivity_tensor": [[3.98, 0, 0], [0, 3.98, 0], [0, 0, 4.75]], "born_charges_e": [{"site": "Sc1", "mean": 4.18, "tensor": [[3.95, 0, 0], [0, 3.95, 0], [0, 0, 4.65]]}, {"site": "Sc2", "mean": 4.57, "tensor": [[4.75, 0, 0], [0, 4.75, 0], [0, 0, 4.23]]}, {"site": "V", "mean": 4.07, "tensor": [[3.46, 0, 0], [0, 3.46, 0], [0, 0, 5.29]]}, {"site": "As", "mean": 3.84, "tensor": [[3.63, 0, 0], [0, 3.63, 0], [0, 0, 4.27]]}, {"site": "O1", "mean": -2.13, "tensor": [[-3.11, 0, -1.19], [0, -0.81, 0], [-1.27, 0, -2.46]]}, {"site": "O2", "mean": -2.04, "tensor": [[-2.84, 0, -0.59], [0, -1.14, 0], [-0.45, 0, -2.15]]}], "infrared_active_frequencies_cm-1": [137, 158, 187, 238, 256, 260, 276, 319, 320, 414, 461, 508, 789, 830, 853, 878], "permittivity_that_each_adds": [0.06, 0.0, 0.93, 3.64, 0.91, 2.91, 0.12, 0.28, 0.16, 0.14, 0.01, 0.04, 0.89, 0.42, 0.06, 0.02], "other_optical_frequencies_cm-1": [99, 214, 247, 363, 364, 470, 893, 937], "highest_polar_longitudinal_frequency_cm-1": 964}, "structure": {"cell": {"a": 6.753, "c": 6.119}, "sites": [["Sc", "2a", 0, 0, 0], ["Sc", "2c", 0, 0.5, 0.25], ["V", "2b", 0, 0, 0.5], ["As", "2d", 0, 0.5, 0.75], ["O", "8i", 0.1915, 0, 0.6806], ["O", "8i", 0.3123, 0, 0.0687]], "relaxed_in": "r²SCAN", "starting_structure": "a calculated one, made by putting other elements into a structure from the Materials Project or the Crystallography Open Database and relaxing it with the learned potential PET-OMat"}, "ground_state": {"method": "r²SCAN", "program": "dft", "energy_above_hull_meV_per_atom": 1, "magnetic_order": "none"}, "notes_on_the_results": {"notes": ["The k-mesh may be coarse for the vibrations. It wasn't refined further, since a small error in their forces would change the static permittivity by under 4%.", "Of the 10.6 that the ions add to the mean permittivity, 3.64 comes from the vibration at 238 cm⁻¹ (kinetic energy 53% Sc and 41% O), 2.91 from that at 260 cm⁻¹ (66% Sc and 20% O) and 0.93 from that at 187 cm⁻¹ (90% Sc). The polar vibrations' mean frequency, weighted by what each adds and taken over inverse squares, is 260 cm⁻¹.", "The lowest optical vibration's kinetic energy is 100% O, and the highest one's 100% O."]}, "run_times": {"this_property": ["r²SCAN DFPT Γ-point phonons, permittivity and Born charges with their ground state (12 atoms, 4×4×4 k-mesh, further k-points of its own for the field's response): 20 s on 16 vCPUs (AMD EPYC)."]}}